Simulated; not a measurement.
{"formula": "CsRbBi2O4", "space_group": "C2", "property": "orbital make-up of the electronic states", "method": {"name": "r²SCAN, with Löwdin's projections of the states", "program": "our DFT code", "known_error": "In our tests on 61 crystals, our DFT code and VASP agreed within 0.05 eV on a centre and 1 point on a share nine times in ten, but another choice of orbitals often changes a share by 10 to 60% of itself, and typically moves a centre by 0.1 eV, or by 0.3 for an early metal's d and 0.7 for a metal's p."}, "notes": ["Our DFT code projects the states on free atoms' orbitals, made orthogonal by Löwdin's method, and our own script averages over energy, so counts and shares are approximate.", "A shell's centre is the mean energy of the middle 80% of its filled states, over all its element's atoms, and its marks are the means around their 10% and 90% points. Its count includes its share of the bonds, so a formally empty shell has one too.", "What a shell has below the lowest energy that is counted, as in the 2s bands of N, O and F, is left out, so its count can be short.", "Energies are from the valence-band top, and states are counted down to −12 eV, or −17 for Cs 5p, Rb 4p and Bi 6s. A shell may have gaps between its marks, so its centre is a mean and needn't be a level. Weight in a distant band can pull a mark far out, and the centre too.", "The shares of the highest filled and the lowest empty state are means over any states that are degenerate with them. Those within 0.3 eV can differ, since a flatter band nearby can outweigh that state.", "The rest of the states lies in shells that aren't named, such as most elements' outer s, or in no orbital, as between the atoms. Most metals' empty p shells aren't projected on, so their neighbours' counts and shares take in part of that weight.", "The empty d shell of Cs isn't projected on, so the other atoms' shares take in part of that weight.", "These states are calculated without spin–orbit coupling, which would split Bi 6p, Cs 5p and Rb 4p."], "values": {"filled_shells": {"Cs 5p": {"electrons_per_atom": 5.9, "centre_eV": -7.28, "lower_mark_eV": -7.5, "upper_mark_eV": -6.6}, "Rb 4p": {"electrons_per_atom": 6.0, "centre_eV": -10.18, "lower_mark_eV": -10.3, "upper_mark_eV": -10.0}, "Bi 6s": {"electrons_per_atom": 1.6, "centre_eV": -8.51, "lower_mark_eV": -9.8, "upper_mark_eV": -2.6}, "Bi 6p": {"electrons_per_atom": 1.6, "centre_eV": -2.88, "lower_mark_eV": -4.6, "upper_mark_eV": -0.9}, "O 2p": {"electrons_per_atom": 5.1, "centre_eV": -1.85, "lower_mark_eV": -4.5, "upper_mark_eV": -0.7}}, "shares_within_0.3_eV_of_the_valence_band_top_percent": {"O 2p": 73, "Bi 6p": 13, "Bi 6s": 10, "the rest": 4}, "shares_within_0.3_eV_of_the_conduction_band_bottom_percent": {"Bi 6p": 63, "O 2p": 11, "Bi 6s": 2, "the rest": 24}, "shares_of_the_highest_filled_state_percent": {"O 2p": 71, "Bi 6p": 16, "Bi 6s": 10, "the rest": 3}, "shares_of_the_lowest_empty_state_percent": {"Bi 6p": 70, "O 2p": 8, "the rest": 21}}, "structure": {"cell": {"a": 8.221, "b": 8.997, "c": 5.979, "beta": 123.27}, "sites": [["Cs", "2a", 0, 0, 0], ["Rb", "2b", 0, 0.2758, 0.5], ["Bi", "2a", 0, 0.5484, 0], ["Bi", "2b", 0, 0.731, 0.5], ["O", "4c", 0.1772, 0.5845, 0.4588], ["O", "4c", 0.1791, 0.6956, 0.9634]], "relaxed_in": "r²SCAN", "starting_structure": "a calculated one from the Open Quantum Materials Database"}, "ground_state": {"method": "r²SCAN", "program": "our DFT code", "energy_above_hull_meV_per_atom": 8, "magnetic_order": "none"}, "notes_on_the_results": {"notes": ["The highest energy at which Cs 5p holds most of the states is −7.01 eV, and the next band begins 2.75 eV above that. The highest energy at which Rb 4p holds most of the states is −10.01 eV, and the next band begins 0.10 eV above that.", "The remaining notes are on the crystal's structure and ground state.", "Without spin–orbit coupling, a wide gap in r²SCAN of an oxide of Bi is typically within about 10% of the measured edge of absorption."]}, "run_times": {"this_property": ["Our DFT code, r²SCAN single point with density of states (8 atoms, 5×5×5 k-mesh, 1,100-point k-mesh for the density of states): 37 s on 16 vCPUs (Intel Xeon)."]}}